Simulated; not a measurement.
{"formula": "VAlGe", "space_group": "Fdd2", "property": "magnetic ground state among collinear orders", "method": {"name": "r²SCAN", "program": "dft", "known_error": "On metals of V to Ni other than oxides and halides in our tests, it told rightly whether a magnet has a net moment or is an antiferromagnet in 82 of 96, made strong magnets' net moments 14% too large on average, and gave moments to 13 of 22 that have no magnetic order. Its competing phases and elements may have used any of our builds. Put on one zero, their energies agreed within 0.13 meV per atom in nine of ten, but about one magnetic run in fifty ended in another state."}, "notes": ["The moments are spins alone, and a site's is that within a sphere whose radius is about 0.4 of its atom's shortest bond.", "Plain r²SCAN's moments in the antiferromagnetic metals that we tested were about right where the measured ones are large, but 1 to 2 μB too high where those are about 2 μB or less. Plain r²SCAN also gives moments, small or large, to many metals that have no magnetic order."], "caution": "Some of these results are doubtful; see the notes after them.", "values": {"magnetic_order": "antiferromagnetic", "kind_of_order_is_decided_in_this_method": true, "net_moment_μB_per_formula_unit": 0.0, "site_moments_μB": {"V": [0.93, -0.93]}, "list_of_orders": [{"order": "the ground state's order (spins opposed in half of the V–V pairs at 3.22 Å and all at 4.95 Å)", "energy_meV_per_magnetic_atom": -13.7}, {"order": "spins opposed in 3/4 of the V–V pairs at 3.22 Å and half at 4.95 Å", "energy_meV_per_magnetic_atom": -9.4}, {"order": "no moments", "energy_meV_per_magnetic_atom": 0}]}, "structure": {"cell": {"a": 4.858, "b": 8.676, "c": 8.265}, "sites": [["V", "8a", 0, 0, 0], ["Al", "8a", 0, 0, 0.3323], ["Ge", "8a", 0, 0, 0.6734]], "relaxed_in": "r²SCAN", "starting_structure": "a calculated one from the Alexandria database"}, "ground_state": {"method": "r²SCAN", "program": "dft", "energy_above_hull_meV_per_atom": 45}, "notes_on_the_results": {"notes": ["By their coarse meshes of k-points, the list's energies can be several meV off.", "Another structure of this formula, one built by analogy with a form of MnAlGe, in space group P4/nmm, lies 22 meV per atom below the crystal.", "Spins are opposed in half of the V–V pairs at 3.23 Å. The spins form alternating (011) layers, 3.0 Å apart. Only some starts reach its moments, and DFT often gives such a metal moments that the real one lacks, so this one's may not be real.", "This is the lowest state found from nine collinear starts. The list's distances and energies, per V, are from rougher runs with fewer k-points, on the structure relaxed from parallel spins. With the two compared states relaxed and with the full k-points, this state lies 14.4 meV per V below the state without moments.", "In its magnetic order, a distortion strains the crystal by up to 0.6%, which is averaged out in the structure that is given."]}}